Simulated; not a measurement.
{"formula": "Mg15ZnO16", "space_group": "P4/mmm", "property": "orbital make-up of the electronic states", "method": {"name": "r²SCAN, with Löwdin's projections of the states", "program": "our DFT code", "known_error": "In our tests on 61 crystals, our DFT code and VASP agreed within 0.05 eV on a centre and 1 point on a share nine times in ten, but another choice of orbitals often changes a share by 10 to 60% of itself, and typically moves a centre by 0.1 eV, or by 0.3 for an early metal's d and 0.7 for a metal's p."}, "notes": ["Our DFT code projects the states on free atoms' orbitals, made orthogonal by Löwdin's method, and our own script averages over energy, so counts and shares are approximate.", "A shell's centre is the mean energy of the middle 80% of its filled states, over all its element's atoms, and its marks are the means around their 10% and 90% points. Its count includes its share of the bonds, so a formally empty shell has one too.", "What a shell has below the lowest energy that is counted, as in the 2s bands of N, O and F, is left out, so its count can be short.", "In our tests against measurement (in arXiv:1505.05245 and arXiv:2007.11150), r²SCAN put the d states of Zn and Cd 1.6 to 3.2 eV too high.", "Energies are from the valence-band top, and states are counted down to −12 eV, or −17 for Zn 3d. A shell may have gaps between its marks, so its centre is a mean and needn't be a level. Weight in a distant band can pull a mark far out, and the centre too.", "The shares of the highest filled and the lowest empty state are means over any states that are degenerate with them. Those within 0.3 eV can differ, since a flatter band nearby can outweigh that state.", "The remaining notes are on the crystal's structure and ground state.", "The gap in r²SCAN is typically 20 to 30% too narrow, by our tests."], "caution": "Some of these results are doubtful; see the notes after them.", "values": {"filled_shells": {"Zn 3d": {"electrons_per_atom": 9.9, "centre_eV": -4.25, "lower_mark_eV": -4.9, "upper_mark_eV": -1.9}, "O 2p": {"electrons_per_atom": 5.5, "centre_eV": -2.11, "lower_mark_eV": -4.2, "upper_mark_eV": -0.7}}, "shares_within_0.3_eV_of_the_valence_band_top_percent": {"O 2p": 84, "Zn 3d": 13, "the rest": 2}, "shares_within_0.3_eV_of_the_conduction_band_bottom_percent": {"O 2p": 5, "the rest": 95}, "shares_of_the_highest_filled_state_percent": {"O 2p": 82, "Zn 3d": 17, "the rest": 2}, "shares_of_the_lowest_empty_state_percent": {"O 2p": 2, "the rest": 98}}, "structure": {"cell": {"a": 5.952, "c": 8.418}, "sites": [["Mg", "1a", 0, 0, 0], ["Mg", "1b", 0, 0, 0.5], ["Mg", "1c", 0.5, 0.5, 0], ["Mg", "2e", 0, 0.5, 0.5], ["Mg", "2f", 0, 0.5, 0], ["Mg", "8r", 0.25, 0.25, 0.2501], ["Zn", "1d", 0.5, 0.5, 0.5], ["O", "2g", 0, 0, 0.2497], ["O", "2h", 0.5, 0.5, 0.2471], ["O", "4i", 0, 0.5, 0.2504], ["O", "4j", 0.2499, 0.2499, 0], ["O", "4k", 0.2473, 0.2473, 0.5]], "relaxed_in": "r²SCAN", "starting_structure": "a guess, made by putting other elements into another crystal's structure, and relaxing or resizing it with learned potentials"}, "ground_state": {"method": "r²SCAN", "program": "our DFT code", "energy_above_hull_meV_per_atom": 6, "magnetic_order": "none"}, "notes_on_the_results": {"notes": ["The rest of the states lies in shells that aren't named, such as most elements' outer s, or in no orbital, as between the atoms. At the conduction-band bottom it is so large that the named shells are a poor description. Most metals' empty p shells aren't projected on, so their neighbours' counts and shares take in part of that weight."]}, "run_times": {"this_property": ["Our DFT code, r²SCAN single point with density of states (32 atoms, 75 k-points, 700-point k-mesh for the density of states): 24 s on 16 vCPUs (AMD EPYC)."]}}